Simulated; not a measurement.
{"material": "amorphous Nd₀.₇Ca₀.₃O₁.₃₅ on GaN", "family": "amorphous insulators on GaN and silicon carbide", "design": {"channel": "GaN", "host": "Nd", "guest": "Ca", "share": 0.3, "nitrogen": 0}, "what": "one cell of amorphous Nd₀.₇Ca₀.₃O₁.₃₅", "formula": "Ca12Nd28O54", "method": "Quenched from the melt with the learned potential PET-MAD, which also gave the vibrations, and relaxed with its cell in r²SCAN (our DFT code). The gap with vibrations is from one snapshot, so its difference from the gap at rest is noisy. A gap is at Γ. It passes over one filled level for every 20 anions, and up to as many empty ones that are spread over fewer than ten atoms. The optical permittivity is from r²SCAN in VASP.", "check_against_measurements": {"summary": "Barriers for holes were compared with 18 photoemission values from three groups, mostly of simple oxides on GaN. A change of insulator within one group's values was 0.63 eV off, against 1.03 eV for predicting no change, but among the metal oxides alone it was hardly better than predicting no change. Barriers for electrons failed the same check (1.6 eV off, no better than no change), and oxynitrides, the interface's own dipole and the other properties are unchecked.", "properties": {"barrier for holes": {"bar": "missed, with an error in a change of 0.63 eV, where 0.5 was allowed and predicting no change gives 1.03", "least_change_taken_as_resolved": "0.65 eV"}}, "failed": {"barrier for electrons": "an error in a change of 1.63 eV, against a bar of 0.50 and 1.60 for predicting no change"}}, "known_limit": "Against 12 measured cases on GaN and SiC, ten of this method's conduction edges were within about 0.8 eV, as often high as low. MgO's was about 3 eV too low, and that of an oxide of Al and Ti 1.5 eV too high. So a change in the barrier for electrons between insulators was no better than predicting none. Where our DFT code holds a lanthanide's 4f shell in the core, it uses pslibrary's PAW files with an added f projector. That projector was set by agreement with VASP, so a repeat in VASP isn't wholly independent.", "caveats": ["The learned potential treated Nd as La. DFT has Nd with its 4f shell in the core, so the edges leave out any 4f levels.", "By our own rule, a cell is partly crystallised if its cations' strongest Bragg peak is over half a perfect crystal's. Glassy ones have 0.15 to 0.4 of it, and some lie between.", "The hybrid's gaps of these glasses can miss those of real films by about 2 eV either way. Silica's is 9.9 eV against a measured 8.9 (Afanas'ev and Stesmans, 2000), and MgO's barriers on GaN are 2.3 eV for holes and 0.1 for electrons, against a measured 1.2 and 2.8 (Supardan and colleagues, 2019)."], "quench_ps": 14.1, "partly_crystallised": false, "density_g_cm3": 5.689, "optical_permittivity_zz": 3.963, "gap_ev": {"r2scan": 3.314, "hse06": 4.267, "dielectric_dependent_pbe0": 5.019, "dielectric_dependent_pbe0_with_vibrations": 4.62}, "cations": {"Ca": {"anions_around": 5.333, "median_bond_angstrom": 2.35}, "Nd": {"anions_around": 6.214, "median_bond_angstrom": 2.408}}, "largest_force_left_ev_angstrom": 0.015, "structure_from_learned_potential": {"lattice_angstrom": [[11.823, 0.0, 0.0], [0.0, 11.823, 0.0], [0.0, 0.0, 11.823]], "sites_fractional": [["O", 0.6514, 0.9352, 0.8519], ["Nd", 0.384, 0.5473, 0.263], ["Nd", 0.4753, 0.0254, 0.9379], ["Nd", 0.642, 0.1508, 0.7557], ["O", 0.964, 0.4172, 0.1193], ["Ca", 0.7024, 0.2897, 0.1636], ["Nd", 0.6168, 0.7457, 0.0271], ["Nd", 0.7782, 0.0068, 0.0059], ["O", 0.1528, 0.1499, 0.2565], ["Nd", 0.0409, 0.8223, 0.0183], ["O", 0.2927, 0.3265, 0.1221], ["O", 0.3711, 0.0274, 0.099], ["Nd", 0.9644, 0.4239, 0.3188], ["Ca", 0.7332, 0.6092, 0.532], ["Nd", 0.2663, 0.8058, 0.5217], ["O", 0.1721, 0.4765, 0.2792], ["O", 0.4114, 0.6129, 0.7158], ["O", 0.754, 0.665, 0.1493], ["O", 0.2544, 0.0147, 0.5247], ["Nd", 0.1902, 0.4925, 0.5153], ["Nd", 0.2748, 0.2902, 0.3179], ["O", 0.7644, 0.4128, 0.3215], ["O", 0.8386, 0.1698, 0.1198], ["Nd", 0.6884, 0.4882, 0.8164], ["O", 0.747, 0.6589, 0.9015], ["O", 0.3919, 0.1393, 0.3574], ["O", 0.0714, 0.6256, 0.9118], ["Nd", 0.5598, 0.7924, 0.3548], ["O", 0.6057, 0.9749, 0.3932], ["O", 0.3102, 0.636, 0.4213], ["Ca", 0.1354, 0.673, 0.2838], ["O", 0.6514, 0.1945, 0.3138], ["O", 0.8971, 0.9058, 0.1438], ["O", 0.3743, 0.4123, 0.5184], ["O", 0.5764, 0.1701, 0.042], ["Nd", 0.4622, 0.0414, 0.5147], ["Nd", 0.787, 0.7982, 0.7618], ["O", 0.5884, 0.5992, 0.393], ["O", 0.5025, 0.6825, 0.1782], ["O", 0.5648, 0.3177, 0.8173], ["O", 0.1106, 0.8329, 0.3927], ["Nd", 0.4887, 0.8114, 0.7365], ["Nd", 0.9779, 0.7692, 0.5343], ["O", 0.6206, 0.9217, 0.1111], ["O", 0.105, 0.3217, 0.4496], ["Nd", 0.2058, 0.1341, 0.0518], ["Ca", 0.2645, 0.0212, 0.724], ["Nd", 0.4711, 0.3447, 0.0051], ["O", 0.624, 0.4613, 0.6125], ["O", 0.6374, 0.7075, 0.6664], ["Nd", 0.3442, 0.8222, 0.1195], ["Ca", 0.4771, 0.5964, 0.5419], ["Nd", 0.2392, 0.6391, 0.7903], ["O", 0.904, 0.8894, 0.8969], ["Ca", 0.8768, 0.5709, 0.0251], ["O", 0.1088, 0.1373, 0.7055], ["Nd", 0.2075, 0.295, 0.7918], ["Ca", 0.6469, 0.5303, 0.2195], ["O", 0.2814, 0.831, 0.7301], ["O", 0.0038, 0.6754, 0.1424], ["Nd", 0.8701, 0.7527, 0.2644], ["O", 0.3099, 0.1352, 0.8816], ["Ca", 0.0886, 0.1391, 0.5147], ["Nd", 0.5307, 0.0704, 0.2267], ["Nd", 0.924, 0.2725, 0.9683], ["Ca", 0.9653, 0.0401, 0.7893], ["Ca", 0.9876, 0.5395, 0.7602], ["Nd", 0.1549, 0.4757, 0.0677], ["O", 0.9742, 0.608, 0.3901], ["O", 0.1387, 0.6725, 0.6122], ["O", 0.3894, 0.8789, 0.3035], ["O", 0.8896, 0.9333, 0.6371], ["Ca", 0.4469, 0.419, 0.7047], ["O", 0.7872, 0.7997, 0.4386], ["O", 0.878, 0.6471, 0.6541], ["Nd", 0.6062, 0.3365, 0.4303], ["O", 0.9357, 0.0821, 0.4081], ["O", 0.8653, 0.4379, 0.8635], ["O", 0.0239, 0.086, 0.9925], ["O", 0.2614, 0.6406, 0.1312], ["Ca", 0.2364, 0.988, 0.3189], ["O", 0.8148, 0.1446, 0.848], ["O", 0.1546, 0.4616, 0.7064], ["O", 0.1628, 0.9181, 0.1382], ["O", 0.6414, 0.4452, 0.0312], ["Nd", 0.975, 0.0687, 0.2185], ["O", 0.5058, 0.3936, 0.2536], ["O", 0.4641, 0.8256, 0.5344], ["Nd", 0.7753, 0.0141, 0.484], ["O", 0.4426, 0.8206, 0.944], ["O", 0.3408, 0.425, 0.8733], ["O", 0.4656, 0.0287, 0.7174], ["O", 0.641, 0.1541, 0.5668], ["O", 0.1134, 0.3125, 0.9509]]}, "structure_after_r2scan": {"lattice_angstrom": [[11.893, 0.337, -0.445], [0.337, 11.37, -0.119], [-0.445, -0.119, 11.649]], "sites_fractional": [["O", 0.6447, 0.9345, 0.8443], ["Nd", 0.3881, 0.5417, 0.2689], ["Nd", 0.4773, 0.0274, 0.9457], ["Nd", 0.6345, 0.1494, 0.7609], ["O", 0.9579, 0.406, 0.1201], ["Ca", 0.7084, 0.2751, 0.1856], ["Nd", 0.6136, 0.7261, 0.0305], ["Nd", 0.7756, 0.9962, 0.0033], ["O", 0.1604, 0.1458, 0.2482], ["Nd", 0.0426, 0.8072, 0.0176], ["O", 0.2933, 0.3328, 0.1274], ["O", 0.3695, 0.0286, 0.099], ["Nd", 0.9649, 0.4236, 0.3161], ["Ca", 0.7394, 0.573, 0.5215], ["Nd", 0.2573, 0.816, 0.5343], ["O", 0.1851, 0.4837, 0.2829], ["O", 0.4181, 0.6053, 0.7256], ["O", 0.7618, 0.6485, 0.1541], ["O", 0.2636, 0.0302, 0.5178], ["Nd", 0.1827, 0.5142, 0.4992], ["Nd", 0.2687, 0.292, 0.3254], ["O", 0.7776, 0.4211, 0.3457], ["O", 0.8423, 0.1618, 0.1131], ["Nd", 0.6673, 0.5008, 0.8077], ["O", 0.7431, 0.6736, 0.8992], ["O", 0.4337, 0.1798, 0.3753], ["O", 0.0838, 0.6242, 0.9094], ["Nd", 0.5664, 0.7817, 0.3754], ["O", 0.6181, 0.9675, 0.4035], ["O", 0.305, 0.6562, 0.4178], ["Ca", 0.1476, 0.6965, 0.278], ["O", 0.6734, 0.1795, 0.3299], ["O", 0.903, 0.8965, 0.1382], ["O", 0.3716, 0.4153, 0.4867], ["O", 0.5759, 0.1718, 0.0497], ["Nd", 0.4659, 0.0352, 0.5152], ["Nd", 0.7804, 0.7973, 0.7503], ["O", 0.5701, 0.5723, 0.3985], ["O", 0.5065, 0.6877, 0.1951], ["O", 0.5564, 0.3215, 0.8265], ["O", 0.0979, 0.852, 0.4034], ["Nd", 0.4886, 0.8074, 0.7447], ["Nd", 0.9665, 0.7665, 0.5333], ["O", 0.6253, 0.9221, 0.1053], ["O", 0.1063, 0.3292, 0.4418], ["Nd", 0.2145, 0.1538, 0.0515], ["Ca", 0.2702, 0.0323, 0.7247], ["Nd", 0.4707, 0.3606, 0.0065], ["O", 0.6074, 0.4376, 0.6125], ["O", 0.6338, 0.6828, 0.6686], ["Nd", 0.3576, 0.82, 0.1219], ["Ca", 0.4777, 0.5969, 0.5516], ["Nd", 0.2431, 0.6315, 0.7919], ["O", 0.9051, 0.8822, 0.8879], ["Ca", 0.868, 0.5649, 0.0208], ["O", 0.1005, 0.1388, 0.7028], ["Nd", 0.196, 0.3006, 0.7942], ["Ca", 0.6499, 0.5305, 0.2309], ["O", 0.2873, 0.837, 0.7352], ["O", 0.0084, 0.6573, 0.1368], ["Nd", 0.8773, 0.747, 0.2613], ["O", 0.3157, 0.1509, 0.8835], ["Ca", 0.086, 0.1445, 0.5083], ["Nd", 0.5333, 0.064, 0.2339], ["Nd", 0.9218, 0.2649, 0.9686], ["Ca", 0.9633, 0.0328, 0.7845], ["Ca", 0.9842, 0.5254, 0.7663], ["Nd", 0.1474, 0.4859, 0.0739], ["O", 0.0006, 0.6091, 0.3923], ["O", 0.1399, 0.6883, 0.6126], ["O", 0.4128, 0.908, 0.3043], ["O", 0.8731, 0.9329, 0.6254], ["Ca", 0.4308, 0.4056, 0.6994], ["O", 0.7756, 0.7483, 0.422], ["O", 0.8808, 0.6432, 0.6513], ["Nd", 0.5736, 0.328, 0.4333], ["O", 0.9352, 0.0998, 0.3927], ["O", 0.8504, 0.4339, 0.8593], ["O", 0.0399, 0.0832, 0.9962], ["O", 0.272, 0.6375, 0.127], ["Ca", 0.2365, 0.9782, 0.319], ["O", 0.8116, 0.1356, 0.85], ["O", 0.1557, 0.4669, 0.6898], ["O", 0.1686, 0.8788, 0.1597], ["O", 0.6017, 0.5054, 0.0053], ["Nd", 0.9867, 0.0604, 0.2119], ["O", 0.5253, 0.3877, 0.2256], ["O", 0.4599, 0.8237, 0.5418], ["Nd", 0.7709, 0.0586, 0.471], ["O", 0.4435, 0.8186, 0.9464], ["O", 0.3268, 0.4354, 0.8712], ["O", 0.4639, 0.0365, 0.7192], ["O", 0.6291, 0.1611, 0.5705], ["O", 0.1011, 0.3255, 0.9437]]}, "run_times": ["r²SCAN and HSE06 on the channel's crystal in our DFT code (4 atoms): 11 s on 16 vCPUs (Intel Xeon).", "melt, quench and vibrations of the glass with PET-MAD, 6 runs (94 atoms): 1,432 to 1,549 s each on 4 vCPUs (AMD EPYC).", "r²SCAN relaxation of the glass in our DFT code, 6 runs (94 atoms): 232 to 906 s each on 16 vCPUs (AMD EPYC, Intel Xeon).", "levels of the glass in our DFT code, once with HSE06 and twice with dielectric-dependent PBE0, 6 runs (94 atoms): 239 to 654 s each on 16 vCPUs (AMD EPYC, Intel Xeon).", "melt and quench of the insulator on the channel with PET-MAD, 10 runs (278 atoms): 855 to 1,534 s each on 16 vCPUs (AMD EPYC, Intel Xeon).", "r²SCAN relaxation of the stack in our DFT code, 10 runs (368 atoms): 511 to 2,092 s each on 16 vCPUs (AMD EPYC, Intel Xeon)."]}